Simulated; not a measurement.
{"formula": "Y8Se", "space_group": "P-62m", "property": "plasma frequency and Fermi velocity", "method": {"name": "r²SCAN", "program": "The DFT code and BoltzTraP2 26.3.1", "known_error": "In our tests on 28 metals, its plasma frequencies missed the measured ones by 13% in the median and were mostly too high, most of all in the magnets Fe and FeSn, at 1.7 and 2.6 times the measured."}, "notes": ["BoltzTraP2 interpolated the bands from 808 irreducible k-points. The sums over the Fermi surface are at 300 K, without spin–orbit coupling. The plasma frequency is Drude's, unscreened. All electrons are taken to have one mean free path λ, which isn't calculated. Correlations that make electrons heavier are left out.", "These are the figures of the magnetic order that is given, and can change much with that order."], "caution": "The crystal's structure or ground state is in some doubt; see the notes after the results.", "values": {"plasma_frequency_eV": 1.34, "rms_fermi_velocity_1e5_m_per_s": 1.64, "resistivity_times_mean_free_path_1e-16_ohm_m2": 49.8, "lowest_plasma_frequency_eV": 1.19, "highest_plasma_frequency_eV": 1.6, "resistivity_times_mean_free_path_along_best_axis_1e-16_ohm_m2": 33.8, "resistivity_times_mean_free_path_along_worst_axis_1e-16_ohm_m2": 65.3, "spin_polarisation_of_current_percent": 0}, "structure": {"cell": {"a": 9.191, "c": 3.809}, "sites": [["Y", "2c", "1/3", "2/3", 0], ["Y", "3f", 0.2527, 0, 0], ["Y", "3g", 0.6026, 0, 0.5], ["Se", "1b", 0, 0, 0.5]], "relaxed_in": "r²SCAN", "starting_structure": "a calculated one from the Open Quantum Materials Database"}, "ground_state": {"method": "r²SCAN", "program": "dft", "energy_above_hull_meV_per_atom": 43, "magnetic_order": "ferrimagnetic"}, "notes_on_the_results": {"notes": ["The plasma frequency is 1.19 eV in the ab plane and 1.60 along c, with a root mean square of 1.34.", "The resistivity times λ is 65.3 × 10⁻¹⁶ Ω m² in the ab plane and 33.8 along c, with a harmonic mean of 49.8.", "The mean plasma frequency is 0.95 eV for the majority spin and 0.95 eV for the minority spin, which add in squares. In these sums the two spins have 0.41 and 0.39 states per eV and atom, with root-mean-square velocities of 1.62 and 1.65 × 10⁵ m/s. With one relaxation time, the current's spin polarisation is 0%.", "The remaining notes are on the crystal's structure and ground state.", "DFT often gives a metal weak moments that the real one lacks, so this one's may not be real.", "In its magnetic order, a distortion shifts atoms by up to 0.02 Å, which is averaged out in the structure that is given."]}, "run_times": {"this_property": ["r²SCAN single point with band energies, 8 runs (18 atoms, 324 k-points, spin-polarised): from 4.7 min (bands at 40 k-points) to 8.5 min (bands at 320 k-points) on 16 vCPUs (AMD EPYC), summing to 51 min.", "BoltzTraP2, band interpolation and Boltzmann transport, 4 runs (18 atoms, 22 bands): from 4 s (40 irreducible k-points) to 8 s (808 irreducible k-points) on 4 vCPUs (AMD EPYC), summing to 22 s.", "Together these used 14 vCPU-hours."]}}